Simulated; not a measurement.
{"formula": "YNiAl2", "space_group": "Cmcm", "property": "surface energy and work function", "of": {"face": "(0 1 0)", "termination": "Y, with 2 Al at 1.05 Å beneath it as cut"}, "method": {"name": "r²SCAN on a slab", "program": "dft", "known_error": "In our r²SCAN tests, work functions were 0.2 eV too low on average and up to 0.7 (37 faces of 16 crystals), and five elements' mean surface energies within 21% of measurement; compounds' are untested."}, "notes": ["The slab has no spin, so any moment that Ni would take up at the face is left out.", "The surface stress is rough: in our test on one face of a metal, it went from 0.8 to 1.9 N/m with the mesh and the thickness.", "The cut breaks 29.0 Y–Al (3.32 Å), 7.3 Y–Ni (2.83 Å) and 7.3 Y–Y (3.63 Å) bonds per nm², for the two new faces together.", "The slab is bare and stoichiometric. A learned potential (PET-OMat) chose its cut and starting positions, from which r²SCAN relaxed it. A reconstruction may have been missed, and no other thickness was tried."], "values": {"surface_energy_J_per_m2": 1.44, "work_function_eV": 2.66, "tensile_surface_stress_averaged_over_directions_N_per_m": 0.4, "outer_atoms_move_out_from_slab_middle_A": {"Y": -0.17}}, "structure": {"cell": {"a": 4.031, "b": 10.296, "c": 6.835}, "sites": [["Y", "4c", 0, 0.0594, 0.25], ["Ni", "4c", 0, 0.7842, 0.25], ["Al", "8f", 0, 0.3383, 0.0555]], "relaxed_in": "r²SCAN", "starting_structure": "a calculated one from the Materials Project", "slab": {"atoms": 24, "thickness_A": 15.4, "surface_cell": {"a": 4.03, "b": 6.84, "gamma": 90.0}}}, "ground_state": {"method": "r²SCAN", "program": "dft", "energy_above_hull_meV_per_atom": 0, "magnetic_order": "none"}, "run_times": {"this_property": ["The learned potential PET-OMat, first guess at the structure, which DFT may not use (8 atoms): 9 s on 4 vCPUs (Intel Xeon).", "The learned potential PET-OMat, screening and relaxations of candidate slabs, 3 runs (at most 112 atoms): from 29 s (1 face) to 2.4 min (14 faces) on 16 vCPUs (AMD EPYC), summing to 3.4 min.", "r²SCAN relaxation in a fixed cell, 3 runs (cell with vacuum): from 14 s (16 atoms, 81 k-points, 4 steps) to 69 s (48 atoms, 24 k-points, 6 steps) on 16 vCPUs (AMD EPYC), summing to 1.8 min.", "r²SCAN single point, 6 runs: from 12 s (8 atoms, 1,456 k-points) to 52 s (48 atoms, 48 k-points, cell with vacuum) on 16 vCPUs (AMD EPYC), summing to 2.8 min.", "Together these used 2.1 vCPU-hours.", "These runs were for 3 cuts of its faces together."]}}